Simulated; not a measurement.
{"material": "amorphous Al₀.₇Ta₀.₃O₁.₈ on SiGe₃", "family": "amorphous insulators on silicon, germanium and other cubic channels", "design": {"channel": "SiGe3", "host": "Al", "guest": "Ta", "share": 0.3, "nitrogen": 0}, "what": "one periodic stack of amorphous Al₀.₇Ta₀.₃O₁.₈ and SiGe₃(001), with two interfaces", "formula": "Al35Ta15Ge64O106Si24", "method": "A stack is periodic, with two abrupt interfaces on SiGe₃(001), and has no native oxide, interlayer, hydrogen or fixed charge. The insulator has just enough extra anions to take the electrons of the faces' cut bonds. The channel is an unstrained, ordered cell of eight atoms, and not a random alloy. The insulator was melted and quenched between the faces by the learned potential PET-MAD, with every mass set to 25 u, under restraints that keep the channel whole, its back bonds free of anions, the anions apart and the film unpolarised. Then r²SCAN relaxed it for up to about eight steps at one k-point, with the channel's inner planes held, and lined up the two sides by the potentials at their atoms. The insulator's edges are medians over 6 cells of the glass alone, which PET-MAD quenched and r²SCAN relaxed. They are from PBE0 with 1/ε∞ of exact exchange, in one snapshot of PET-MAD's zero-point and 300 K vibrations. The channel's edges are HSE06's at r²SCAN's lattice, with the valence edge raised as spin–orbit coupling raises r²SCAN's. The code is our DFT code, but for the channel's lattice and spin–orbit shift and the glass's ε∞, which are VASP's.", "check_against_measurements": {"summary": "This method failed its check, against internal photoemission from one group on 12 channels and photoemission from seven groups on silicon. Between channels, a change in the insulator's conduction edge over the channel's valence edge was 0.68 eV off (root mean square), where 0.5 was allowed and predicting no change gives 0.70. A change of insulator was 0.69 eV off for electrons, against 0.64, and 0.87 for holes, against 0.92. Without silica, both were about twice as far off as predicting no change. Against internal photoemission, the conduction edges of insulators other than silica lay 0.5 eV too low on silicon, on average, and 0.5 eV too high on germanium. Barriers for holes were 0.7 eV too high on average, and Al₂O₃'s and HfO₂'s on silicon 0.9 to 2.3 eV too high. Nine of the alloy channels weren't compared, SiGe among them. The channel's gap, which the barrier for electrons subtracts, is unchecked, as are the density, the permittivity and the bonds.", "properties": {}}, "caveats": ["The potential feels no long-range field, and it sets where the ions near the interface end up, and so the interface's dipole. Melting eight pairs again in r²SCAN moved their mean barriers by up to 0.7 eV, and the standard errors leave that out.", "A stack has a gap if r²SCAN gives it over 0.3 eV at its one k-point. The others are averaged in, and the mean is unsound if they are the majority.", "By our own rule, a cell is partly crystallised if its cations' strongest Bragg peak is over half a perfect crystal's. Glassy ones have 0.15 to 0.4 of it, and some lie between.", "The hybrid's gaps of these glasses can miss those of real films by about 2 eV either way. Silica's is 9.9 eV against a measured 8.9 (Afanas'ev and Stesmans, 2000)."], "this_stack": {"electron_barrier_ev": 2.32, "hole_barrier_ev": 3.506, "r2scan_gap_at_one_k_point_ev": 1.255}, "mean_of_all_stacks": {"electron_barrier_ev": 2.256, "hole_barrier_ev": 3.57, "percent_with_a_gap": 90.0}, "partly_crystallised": false, "strongest_bragg_peak_of_the_cations": 0.225, "mean_atom_of_the_channel_faces": {"bonds_to_insulator_anions": 2.062, "bonds_to_insulator_cations": 0.0, "bonds_along_the_face": 0.0, "share_with_under_four_bonds": 0.0}, "largest_force_left_ev_angstrom": 0.071, "quench_ps": 13.8, "structure_from_learned_potential": {"lattice_angstrom": [[11.229, 0.0, 0.0], [0.0, 11.229, 0.0], [0.0, 0.0, 32.819]], "sites_fractional": [["Ge", 0.0418, 0.0236, 0.4252], ["Ge", 0.234, 0.2441, 0.4199], ["Ge", 0.9845, 0.4625, 0.4216], ["Ge", 0.262, 0.7783, 0.4255], ["Ge", 0.5361, 0.0013, 0.432], ["Ge", 0.7644, 0.2466, 0.4281], ["Ge", 0.5208, 0.5186, 0.4259], ["Ge", 0.7408, 0.7304, 0.4252], ["Ge", 0.3859, 0.1177, 0.3887], ["Ge", 0.37, 0.6235, 0.386], ["Ge", 0.8806, 0.1161, 0.3851], ["Ge", 0.881, 0.619, 0.3838], ["Si", 0.1202, 0.3668, 0.3762], ["Si", 0.1381, 0.8868, 0.3796], ["Si", 0.6312, 0.3708, 0.3862], ["Si", 0.6311, 0.8711, 0.3839], ["Si", 0.2609, 0.0066, 0.3412], ["Si", 0.2474, 0.4995, 0.3421], ["Si", 0.7504, 0.9972, 0.3432], ["Si", 0.7493, 0.4979, 0.3431], ["Ge", 0.9935, 0.2431, 0.3393], ["Ge", 0.0045, 0.754, 0.3432], ["Ge", 0.5022, 0.2503, 0.3445], ["Ge", 0.4991, 0.7499, 0.3432], ["Ge", 0.1264, 0.1236, 0.2994], ["Ge", 0.3736, 0.3764, 0.2994], ["Ge", 0.1264, 0.6236, 0.2994], ["Ge", 0.3736, 0.8764, 0.2994], ["Ge", 0.6264, 0.1236, 0.2994], ["Ge", 0.8736, 0.3764, 0.2994], ["Ge", 0.6264, 0.6236, 0.2994], ["Ge", 0.8736, 0.8764, 0.2994], ["Ge", 0.0014, 0.9986, 0.2557], ["Ge", 0.2486, 0.2514, 0.2557], ["Ge", 0.0014, 0.4986, 0.2557], ["Ge", 0.2486, 0.7514, 0.2557], ["Ge", 0.5014, 0.9986, 0.2557], ["Ge", 0.7486, 0.2514, 0.2557], ["Ge", 0.5014, 0.4986, 0.2557], ["Ge", 0.7486, 0.7514, 0.2557], ["Ge", 0.3736, 0.1236, 0.2129], ["Ge", 0.3736, 0.6236, 0.2129], ["Ge", 0.8736, 0.1236, 0.2129], ["Ge", 0.8736, 0.6236, 0.2129], ["Si", 0.1264, 0.3764, 0.2129], ["Si", 0.1264, 0.8764, 0.2129], ["Si", 0.6264, 0.3764, 0.2129], ["Si", 0.6264, 0.8764, 0.2129], ["Si", 0.2486, 0.9986, 0.1711], ["Si", 0.2486, 0.4986, 0.1711], ["Si", 0.7486, 0.9986, 0.1711], ["Si", 0.7486, 0.4986, 0.1711], ["Ge", 0.0014, 0.2514, 0.1711], ["Ge", 0.0014, 0.7514, 0.1711], ["Ge", 0.5014, 0.2514, 0.1711], ["Ge", 0.5014, 0.7514, 0.1711], ["Ge", 0.1264, 0.1236, 0.1283], ["Ge", 0.3736, 0.3764, 0.1283], ["Ge", 0.1264, 0.6236, 0.1283], ["Ge", 0.3736, 0.8764, 0.1283], ["Ge", 0.6264, 0.1236, 0.1283], ["Ge", 0.8736, 0.3764, 0.1283], ["Ge", 0.6264, 0.6236, 0.1283], ["Ge", 0.8736, 0.8764, 0.1283], ["Ge", 0.9982, 0.0015, 0.0862], ["Ge", 0.2577, 0.2449, 0.0837], ["Ge", 0.0056, 0.4997, 0.0842], ["Ge", 0.2512, 0.7505, 0.0822], ["Ge", 0.5036, 0.9974, 0.0825], ["Ge", 0.7492, 0.2512, 0.0842], ["Ge", 0.5013, 0.5033, 0.0829], ["Ge", 0.7529, 0.7492, 0.086], ["Ge", 0.3768, 0.1137, 0.0363], ["Ge", 0.3725, 0.6233, 0.036], ["Ge", 0.8707, 0.1205, 0.042], ["Ge", 0.8808, 0.6292, 0.0435], ["Si", 0.1445, 0.3854, 0.0443], ["Si", 0.1268, 0.8868, 0.0447], ["Si", 0.6419, 0.3884, 0.0423], ["Si", 0.6399, 0.8781, 0.0427], ["Si", 0.2075, 0.0248, 0.9977], ["Si", 0.2838, 0.4647, 0.9946], ["Si", 0.7807, 0.9697, 0.9985], ["Si", 0.7459, 0.5322, 0.9995], ["Ge", 0.0204, 0.2472, 0.0099], ["Ge", 0.9945, 0.7722, 0.0028], ["Ge", 0.5034, 0.2711, 0.0034], ["Ge", 0.5334, 0.7391, 0.9996], ["O", 0.7967, 0.7713, 0.474], ["O", 0.7672, 0.3082, 0.7562], ["O", 0.4728, 0.9318, 0.7257], ["O", 0.7151, 0.0194, 0.9569], ["O", 0.5247, 0.2935, 0.5959], ["Al", 0.8004, 0.3648, 0.51], ["O", 0.3914, 0.3164, 0.5257], ["O", 0.0807, 0.1934, 0.8006], ["O", 0.0709, 0.1145, 0.5834], ["O", 0.0661, 0.0596, 0.6655], ["O", 0.5506, 0.9634, 0.4852], ["O", 0.4711, 0.5007, 0.4778], ["O", 0.9144, 0.8618, 0.6926], ["Ta", 0.0165, 0.0189, 0.801], ["O", 0.6311, 0.6159, 0.9909], ["O", 0.6482, 0.6577, 0.528], ["Al", 0.7432, 0.6033, 0.6145], ["O", 0.4522, 0.7135, 0.8675], ["O", 0.594, 0.1479, 0.5399], ["O", 0.994, 0.5112, 0.5969], ["O", 0.0127, 0.9021, 0.551], ["O", 0.8499, 0.6434, 0.6521], ["Ta", 0.6036, 0.3128, 0.7645], ["O", 0.8182, 0.5125, 0.9586], ["Al", 0.1068, 0.4163, 0.6331], ["O", 0.5833, 0.2441, 0.9555], ["O", 0.8393, 0.6108, 0.7313], ["O", 0.1109, 0.8582, 0.8897], ["O", 0.8455, 0.5153, 0.5057], ["Ta", 0.597, 0.729, 0.896], ["O", 0.8647, 0.1684, 0.6883], ["O", 0.3687, 0.2096, 0.8326], ["O", 0.8238, 0.6829, 0.5762], ["O", 0.9675, 0.3319, 0.641], ["O", 0.6559, 0.8835, 0.588], ["Al", 0.3071, 0.8926, 0.6587], ["Al", 0.4286, 0.5467, 0.7383], ["O", 0.5409, 0.1633, 0.7578], ["O", 0.3768, 0.0684, 0.5286], ["O", 0.0194, 0.276, 0.7278], ["O", 0.2304, 0.5021, 0.9523], ["O", 0.4279, 0.9559, 0.8314], ["Al", 0.336, 0.418, 0.4945], ["Al", 0.5896, 0.9167, 0.6391], ["Al", 0.5015, 0.6907, 0.6549], ["O", 0.3379, 0.4507, 0.8713], ["O", 0.1419, 0.6105, 0.8824], ["Al", 0.2066, 0.4847, 0.9001], ["O", 0.8821, 0.8775, 0.9836], ["O", 0.1645, 0.7338, 0.4653], ["O", 0.8941, 0.4263, 0.8862], ["O", 0.0363, 0.7986, 0.6242], ["O", 0.129, 0.1446, 0.992], ["O", 0.3585, 0.8763, 0.4533], ["O", 0.8906, 0.0905, 0.7733], ["O", 0.0085, 0.698, 0.5144], ["O", 0.4506, 0.5516, 0.5584], ["O", 0.2974, 0.1185, 0.757], ["O", 0.7085, 0.1799, 0.6138], ["Al", 0.6594, 0.0455, 0.5764], ["Al", 0.4276, 0.0889, 0.8605], ["O", 0.4855, 0.1996, 0.6823], ["O", 0.1332, 0.1421, 0.4445], ["Al", 0.2395, 0.1639, 0.8051], ["O", 0.1628, 0.264, 0.6536], ["O", 0.2056, 0.9641, 0.954], ["O", 0.4985, 0.6693, 0.7104], ["O", 0.0675, 0.4958, 0.4641], ["O", 0.7107, 0.8164, 0.7431], ["Al", 0.1707, 0.8075, 0.7456], ["Al", 0.6847, 0.0988, 0.4989], ["O", 0.5732, 0.1041, 0.8794], ["Al", 0.935, 0.0296, 0.568], ["O", 0.0049, 0.4529, 0.7861], ["O", 0.4544, 0.8104, 0.5476], ["O", 0.9656, 0.3051, 0.963], ["O", 0.7701, 0.2301, 0.4839], ["O", 0.5269, 0.0441, 0.61], ["O", 0.532, 0.4262, 0.7324], ["O", 0.6804, 0.5902, 0.8959], ["O", 0.1747, 0.0332, 0.8347], ["Ta", 0.3002, 0.5671, 0.581], ["O", 0.2735, 0.7895, 0.785], ["Ta", 0.671, 0.1447, 0.9219], ["Al", 0.1259, 0.6039, 0.494], ["Al", 0.8572, 0.7908, 0.8541], ["O", 0.546, 0.7882, 0.9464], ["O", 0.8799, 0.0047, 0.6193], ["Al", 0.8755, 0.208, 0.7399], ["O", 0.4016, 0.5375, 0.7919], ["O", 0.218, 0.8731, 0.5268], ["O", 0.2319, 0.7884, 0.6934], ["Al", 0.538, 0.1834, 0.6336], ["Ta", 0.4189, 0.0886, 0.72], ["O", 0.2291, 0.432, 0.5997], ["O", 0.3568, 0.6236, 0.6379], ["O", 0.1225, 0.3525, 0.8939], ["O", 0.1106, 0.5662, 0.6583], ["Al", 0.8899, 0.3952, 0.6007], ["O", 0.6573, 0.1052, 0.4427], ["Ta", 0.9496, 0.6039, 0.7736], ["O", 0.8693, 0.3721, 0.4427], ["O", 0.3216, 0.0673, 0.8975], ["O", 0.2929, 0.3614, 0.4479], ["O", 0.7417, 0.4465, 0.6098], ["Ta", 0.3769, 0.3971, 0.8213], ["O", 0.9074, 0.6962, 0.8953], ["O", 0.2239, 0.9336, 0.6141], ["Ta", 0.1635, 0.0129, 0.8972], ["O", 0.3106, 0.0419, 0.6745], ["O", 0.8068, 0.2072, 0.9012], ["Ta", 0.3813, 0.9163, 0.5123], ["Al", 0.0659, 0.7175, 0.9083], ["Al", 0.2431, 0.6268, 0.6788], ["O", 0.6541, 0.4009, 0.5305], ["O", 0.5483, 0.358, 0.816], ["Al", 0.1386, 0.8418, 0.5807], ["Al", 0.5615, 0.5235, 0.5227], ["Al", 0.7844, 0.0931, 0.6518], ["O", 0.0729, 0.6873, 0.7513], ["O", 0.0387, 0.1259, 0.8997], ["Al", 0.9865, 0.9289, 0.6515], ["O", 0.5934, 0.6524, 0.6108], ["O", 0.005, 0.9411, 0.4678], ["Al", 0.0747, 0.8483, 0.5024], ["Al", 0.6738, 0.3207, 0.5794], ["O", 0.632, 0.6234, 0.4397], ["O", 0.7066, 0.824, 0.8698], ["O", 0.39, 0.3698, 0.9863], ["O", 0.9305, 0.9191, 0.8357], ["Ta", 0.8348, 0.6696, 0.5195], ["O", 0.0659, 0.7136, 0.9612], ["O", 0.8424, 0.31, 0.5588], ["Al", 0.9967, 0.6432, 0.6281], ["O", 0.653, 0.7769, 0.6678], ["O", 0.4495, 0.839, 0.6461], ["O", 0.086, 0.9325, 0.7597], ["Al", 0.0898, 0.3291, 0.7729], ["O", 0.8754, 0.6852, 0.8147], ["Al", 0.5882, 0.7536, 0.5671], ["Al", 0.8339, 0.5551, 0.9077], ["Al", 0.5572, 0.8029, 0.7359], ["O", 0.2413, 0.3426, 0.7894], ["Ta", 0.1965, 0.1175, 0.6221], ["Ta", 0.9749, 0.2921, 0.9071], ["Ta", 0.7944, 0.7533, 0.7], ["Al", 0.4362, 0.2024, 0.5557], ["O", 0.791, 0.0425, 0.5407], ["O", 0.2914, 0.5377, 0.7166], ["O", 0.6722, 0.0089, 0.6709], ["O", 0.2452, 0.5325, 0.5189], ["O", 0.3265, 0.1733, 0.5959], ["O", 0.5247, 0.7614, 0.7861], ["Al", 0.0192, 0.216, 0.6763], ["O", 0.1927, 0.6935, 0.5782], ["Ta", 0.4033, 0.7996, 0.819]]}, "structure_after_r2scan": {"lattice_angstrom": [[11.229, 0.0, 0.0], [0.0, 11.229, 0.0], [0.0, 0.0, 32.819]], "sites_fractional": [["Ge", 0.0365, 0.0261, 0.4248], ["Ge", 0.2265, 0.243, 0.4192], ["Ge", 0.9727, 0.4596, 0.4237], ["Ge", 0.2518, 0.777, 0.4245], ["Ge", 0.5245, 0.0002, 0.4302], ["Ge", 0.752, 0.2432, 0.4278], ["Ge", 0.5139, 0.5205, 0.4258], ["Ge", 0.7323, 0.7288, 0.426], ["Ge", 0.3793, 0.119, 0.3885], ["Ge", 0.3634, 0.6232, 0.3862], ["Ge", 0.8755, 0.1179, 0.3856], ["Ge", 0.8762, 0.6199, 0.3857], ["Si", 0.1107, 0.3663, 0.3774], ["Si", 0.132, 0.8887, 0.3795], ["Si", 0.6246, 0.3721, 0.3868], ["Si", 0.6253, 0.8693, 0.3844], ["Si", 0.2584, 0.005, 0.3408], ["Si", 0.2426, 0.4966, 0.3423], ["Si", 0.7481, 0.9958, 0.3431], ["Si", 0.7476, 0.4975, 0.3433], ["Ge", 0.9905, 0.2411, 0.3388], ["Ge", 0.0018, 0.7518, 0.343], ["Ge", 0.5002, 0.2495, 0.3439], ["Ge", 0.4961, 0.7475, 0.3427], ["Ge", 0.1264, 0.1236, 0.2994], ["Ge", 0.3736, 0.3764, 0.2994], ["Ge", 0.1264, 0.6236, 0.2994], ["Ge", 0.3736, 0.8764, 0.2994], ["Ge", 0.6264, 0.1236, 0.2994], ["Ge", 0.8736, 0.3764, 0.2994], ["Ge", 0.6264, 0.6236, 0.2994], ["Ge", 0.8736, 0.8764, 0.2994], ["Ge", 0.0014, 0.9986, 0.2557], ["Ge", 0.2486, 0.2514, 0.2557], ["Ge", 0.0014, 0.4986, 0.2557], ["Ge", 0.2486, 0.7514, 0.2557], ["Ge", 0.5014, 0.9986, 0.2557], ["Ge", 0.7486, 0.2514, 0.2557], ["Ge", 0.5014, 0.4986, 0.2557], ["Ge", 0.7486, 0.7514, 0.2557], ["Ge", 0.3736, 0.1236, 0.2129], ["Ge", 0.3736, 0.6236, 0.2129], ["Ge", 0.8736, 0.1236, 0.2129], ["Ge", 0.8736, 0.6236, 0.2129], ["Si", 0.1264, 0.3764, 0.2129], ["Si", 0.1264, 0.8764, 0.2129], ["Si", 0.6264, 0.3764, 0.2129], ["Si", 0.6264, 0.8764, 0.2129], ["Si", 0.2486, 0.9986, 0.1711], ["Si", 0.2486, 0.4986, 0.1711], ["Si", 0.7486, 0.9986, 0.1711], ["Si", 0.7486, 0.4986, 0.1711], ["Ge", 0.0014, 0.2514, 0.1711], ["Ge", 0.0014, 0.7514, 0.1711], ["Ge", 0.5014, 0.2514, 0.1711], ["Ge", 0.5014, 0.7514, 0.1711], ["Ge", 0.1264, 0.1236, 0.1283], ["Ge", 0.3736, 0.3764, 0.1283], ["Ge", 0.1264, 0.6236, 0.1283], ["Ge", 0.3736, 0.8764, 0.1283], ["Ge", 0.6264, 0.1236, 0.1283], ["Ge", 0.8736, 0.3764, 0.1283], ["Ge", 0.6264, 0.6236, 0.1283], ["Ge", 0.8736, 0.8764, 0.1283], ["Ge", 0.997, 0.0015, 0.0862], ["Ge", 0.2549, 0.2464, 0.0836], ["Ge", 0.0043, 0.5007, 0.0852], ["Ge", 0.2494, 0.7517, 0.0829], ["Ge", 0.5007, 0.9987, 0.0829], ["Ge", 0.7484, 0.2504, 0.0849], ["Ge", 0.5005, 0.5037, 0.0832], ["Ge", 0.7511, 0.7495, 0.0863], ["Ge", 0.3734, 0.1142, 0.0358], ["Ge", 0.369, 0.6243, 0.0365], ["Ge", 0.8672, 0.1198, 0.0415], ["Ge", 0.878, 0.6272, 0.0439], ["Si", 0.1389, 0.3863, 0.0439], ["Si", 0.1239, 0.8849, 0.0441], ["Si", 0.6393, 0.3855, 0.0428], ["Si", 0.6344, 0.8765, 0.0431], ["Si", 0.2023, 0.0262, 0.9983], ["Si", 0.2799, 0.467, 0.9957], ["Si", 0.7744, 0.9674, 0.9996], ["Si", 0.7412, 0.5291, 0.001], ["Ge", 0.016, 0.2471, 0.0106], ["Ge", 0.9889, 0.7713, 0.0035], ["Ge", 0.4988, 0.2719, 0.0049], ["Ge", 0.5304, 0.7351, 0.0006], ["O", 0.7863, 0.7711, 0.4753], ["O", 0.7473, 0.2995, 0.7551], ["O", 0.4554, 0.9256, 0.723], ["O", 0.7049, 0.0161, 0.9586], ["O", 0.5058, 0.2917, 0.5945], ["Al", 0.7898, 0.3642, 0.5056], ["O", 0.3695, 0.3205, 0.5266], ["O", 0.0624, 0.185, 0.7998], ["O", 0.0466, 0.1107, 0.5823], ["O", 0.0453, 0.0552, 0.6641], ["O", 0.537, 0.9708, 0.4847], ["O", 0.4582, 0.5045, 0.4775], ["O", 0.8944, 0.8576, 0.6915], ["Ta", 0.0001, 0.0104, 0.7996], ["O", 0.6259, 0.6117, 0.9928], ["O", 0.639, 0.6576, 0.531], ["Al", 0.7221, 0.5951, 0.6123], ["O", 0.443, 0.7145, 0.8641], ["O", 0.5818, 0.1561, 0.5397], ["O", 0.9715, 0.5016, 0.5951], ["O", 0.9933, 0.8983, 0.5498], ["O", 0.8216, 0.6364, 0.652], ["Ta", 0.5832, 0.3054, 0.7618], ["O", 0.811, 0.5098, 0.9594], ["Al", 0.0809, 0.4147, 0.6304], ["O", 0.5758, 0.2415, 0.9568], ["O", 0.8243, 0.6064, 0.7312], ["O", 0.0976, 0.8504, 0.8904], ["O", 0.8345, 0.5172, 0.5076], ["Ta", 0.5838, 0.7227, 0.8954], ["O", 0.8441, 0.1613, 0.6874], ["O", 0.3505, 0.2011, 0.8326], ["O", 0.8211, 0.6772, 0.5787], ["O", 0.9423, 0.3256, 0.6394], ["O", 0.6353, 0.881, 0.5888], ["Al", 0.2832, 0.8881, 0.657], ["Al", 0.4018, 0.5365, 0.7355], ["O", 0.5197, 0.1562, 0.7563], ["O", 0.3637, 0.0695, 0.5281], ["O", 0.0003, 0.2668, 0.7268], ["O", 0.2307, 0.5041, 0.9527], ["O", 0.4269, 0.9553, 0.8253], ["Al", 0.3241, 0.4202, 0.4929], ["Al", 0.5639, 0.9165, 0.6386], ["Al", 0.4763, 0.6859, 0.6539], ["O", 0.3256, 0.4447, 0.8706], ["O", 0.1276, 0.6021, 0.8832], ["Al", 0.1981, 0.48, 0.9013], ["O", 0.8755, 0.8753, 0.9846], ["O", 0.1503, 0.7336, 0.4639], ["O", 0.8848, 0.421, 0.8871], ["O", 0.014, 0.7935, 0.6227], ["O", 0.1304, 0.1498, 0.9937], ["O", 0.3473, 0.8756, 0.4531], ["O", 0.8726, 0.0811, 0.7723], ["O", 0.9986, 0.6972, 0.5145], ["O", 0.439, 0.5557, 0.5584], ["O", 0.2795, 0.1091, 0.7559], ["O", 0.6897, 0.1759, 0.6126], ["Al", 0.6396, 0.043, 0.5754], ["Al", 0.42, 0.0801, 0.8579], ["O", 0.465, 0.196, 0.6808], ["O", 0.1295, 0.1413, 0.4456], ["Al", 0.2224, 0.1555, 0.804], ["O", 0.1393, 0.2613, 0.6515], ["O", 0.1919, 0.9673, 0.9542], ["O", 0.4712, 0.659, 0.7084], ["O", 0.0567, 0.4899, 0.4664], ["O", 0.6969, 0.8088, 0.7437], ["Al", 0.1547, 0.8006, 0.7445], ["Al", 0.6652, 0.0958, 0.4973], ["O", 0.56, 0.1005, 0.8805], ["Al", 0.9134, 0.0251, 0.5664], ["O", 0.987, 0.4434, 0.7851], ["O", 0.4384, 0.811, 0.5457], ["O", 0.9558, 0.2991, 0.9634], ["O", 0.7564, 0.2232, 0.4833], ["O", 0.5057, 0.0444, 0.6083], ["O", 0.5078, 0.4178, 0.7302], ["O", 0.6676, 0.5838, 0.8963], ["O", 0.1584, 0.0247, 0.8332], ["Ta", 0.2832, 0.5629, 0.5788], ["O", 0.2599, 0.7869, 0.7832], ["Ta", 0.6599, 0.1403, 0.9227], ["Al", 0.1138, 0.6049, 0.4931], ["Al", 0.8435, 0.7826, 0.854], ["O", 0.5344, 0.7778, 0.9468], ["O", 0.8589, 0.9994, 0.6182], ["Al", 0.8561, 0.1993, 0.739], ["O", 0.3774, 0.5264, 0.7894], ["O", 0.2018, 0.8737, 0.5263], ["O", 0.211, 0.782, 0.6918], ["Al", 0.5228, 0.1831, 0.6325], ["Ta", 0.3995, 0.0816, 0.718], ["O", 0.2077, 0.4312, 0.5983], ["O", 0.3347, 0.6186, 0.6366], ["O", 0.1154, 0.347, 0.8974], ["O", 0.0824, 0.5646, 0.656], ["Al", 0.8659, 0.3859, 0.5981], ["O", 0.645, 0.1047, 0.4405], ["Ta", 0.9343, 0.5961, 0.7736], ["O", 0.8539, 0.3736, 0.4468], ["O", 0.3156, 0.0415, 0.8941], ["O", 0.2858, 0.3629, 0.4463], ["O", 0.7186, 0.4402, 0.6058], ["Ta", 0.3585, 0.3883, 0.8202], ["O", 0.8942, 0.6903, 0.8957], ["O", 0.1999, 0.9301, 0.6129], ["Ta", 0.1535, 0.0034, 0.8961], ["O", 0.2893, 0.0372, 0.6729], ["O", 0.7966, 0.2025, 0.9029], ["Ta", 0.3643, 0.9179, 0.5113], ["Al", 0.052, 0.7096, 0.9087], ["Al", 0.2176, 0.62, 0.6762], ["O", 0.6391, 0.4, 0.5255], ["O", 0.5291, 0.3505, 0.8134], ["Al", 0.1174, 0.8366, 0.5795], ["Al", 0.549, 0.526, 0.522], ["Al", 0.764, 0.0884, 0.6504], ["O", 0.0571, 0.6815, 0.7523], ["O", 0.0313, 0.1205, 0.8995], ["Al", 0.9662, 0.9242, 0.6501], ["O", 0.5767, 0.6545, 0.6119], ["O", 0.9939, 0.9452, 0.4674], ["Al", 0.06, 0.8481, 0.5009], ["Al", 0.6525, 0.3094, 0.5726], ["O", 0.6265, 0.6207, 0.4424], ["O", 0.695, 0.8187, 0.8704], ["O", 0.3866, 0.3722, 0.9885], ["O", 0.9179, 0.9095, 0.8351], ["Ta", 0.8248, 0.6705, 0.5208], ["O", 0.054, 0.7075, 0.9616], ["O", 0.8219, 0.3032, 0.5555], ["Al", 0.9658, 0.6395, 0.6241], ["O", 0.6215, 0.7787, 0.673], ["O", 0.4254, 0.8349, 0.6436], ["O", 0.07, 0.9263, 0.758], ["Al", 0.0713, 0.32, 0.7716], ["O", 0.8601, 0.6741, 0.8155], ["Al", 0.5674, 0.7523, 0.5676], ["Al", 0.8213, 0.5489, 0.908], ["Al", 0.5439, 0.7951, 0.7296], ["O", 0.2226, 0.3313, 0.7886], ["Ta", 0.1735, 0.1146, 0.6204], ["Ta", 0.9659, 0.2863, 0.9076], ["Ta", 0.7771, 0.7473, 0.6999], ["Al", 0.4148, 0.2046, 0.5555], ["O", 0.7692, 0.0354, 0.5398], ["O", 0.2639, 0.5287, 0.714], ["O", 0.6483, 0.0093, 0.6696], ["O", 0.2346, 0.5354, 0.5176], ["O", 0.3024, 0.1719, 0.5941], ["O", 0.5087, 0.7523, 0.7807], ["Al", 0.9972, 0.2115, 0.6746], ["O", 0.1768, 0.6903, 0.5774], ["Ta", 0.3948, 0.7985, 0.815]]}, "definitions": "The barrier for holes is the channel's valence edge less the insulator's, and that for electrons is the insulator's conduction edge less the channel's. By our own rule, the glass's valence edge passes over one filled level for every 20 anions, which in oxides usually puts it 0.2 to 0.7 eV under the highest, and with nitrogen can put it further. Its conduction edge passes over up to as many empty levels that are spread over fewer than ten atoms.", "run_times": ["r²SCAN and HSE06 on the channel's crystal in our DFT code (8 atoms): 227 s on 16 vCPUs (AMD EPYC).", "melt, quench and vibrations of the glass with PET-MAD, 6 runs (112 atoms): 2,034 to 2,178 s each on 4 vCPUs (AMD EPYC).", "r²SCAN relaxation of the glass in our DFT code, 6 runs (112 atoms): 104 to 454 s each on 16 vCPUs (AMD EPYC, Intel Xeon).", "levels of the glass in our DFT code, once with HSE06 and twice with dielectric-dependent PBE0, 6 runs (112 atoms): 170 to 621 s each on 16 vCPUs (AMD EPYC, Intel Xeon).", "melt and quench of the insulator on the channel with PET-MAD, 10 runs (244 atoms): 523 to 1,383 s each on 16 vCPUs (Intel Xeon).", "r²SCAN relaxation of the stack in our DFT code, 10 runs (244 atoms): 176 to 555 s each on 16 vCPUs (AMD EPYC, Intel Xeon)."]}